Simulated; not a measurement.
{"formula": "MgMoO4", "space_group": "P2/c", "property": "point defect", "of": {"defect": "Mg vacancy"}, "method": {"name": "r²SCAN supercell at one k-point, searched from several starting structures in PBEsol, corrected for its size, and set against HSE06's band edges", "program": "VASP 6.6.1, with our DFT code for the band edges and the permittivity, and pydefect 0.10.1 for the correction", "known_error": "This sort of defect wasn't checked systematically, but donors' levels deeper than 0.1 eV were 0.4 eV from measured ones on average, and anion vacancies' 0.6 eV; formation energies were 0.5 eV off for Schottky and Frenkel pairs, nearly all in halides, and a like calculation of neutral oxygen vacancies was 0.8 eV off."}, "notes": ["Charges from +4 to −2 were calculated, in a supercell of 96 atoms whose images lie 11.0 Å apart. There, at one mean-value k-point, away from Γ, VASP relaxed 51 defect structures with PBEsol, and then, with r²SCAN, the best at each charge that the defect held. A relaxation stops, often at its first step in the second functional, once it is predicted to gain under 4 meV more in the first or 8 meV in the second, and that gain is counted. One that runs out of steps may have up to 50 meV left. The size correction (after Kumagai and Oba) uses a static permittivity of 11.3 to 19.8 by axis.", "The remaining notes are on the crystal's structure and ground state.", "The gap in r²SCAN is typically 20 to 30% too narrow, by our tests."], "caution": "Some of these results are doubtful; see the notes after them.", "values": {"host_band_gap_eV": 3.95, "stable_charges": [4, 3, 2, -2], "further_charges_may_be_stable": true, "transition_levels": [{"charges": "+4/+3", "above_valence_band_eV": 0.11, "below_conduction_band_eV": 3.83}, {"charges": "+3/+2", "above_valence_band_eV": 0.86, "below_conduction_band_eV": 3.09}, {"charges": "+2/-2", "above_valence_band_eV": 1.4, "below_conduction_band_eV": 2.54}], "formation_energy_with_fermi_level_at_valence_band_top_eV": {"+4": -0.13, "+3": -0.02, "+2": 0.84, "+1": 2.44, "0": 4.16, "-2": 6.45}, "formation_energy_with_fermi_level_in_mid_gap_eV": 2.51, "growth_for_these_energies": {"favours_the_defect": "most", "chemical_potentials_from_elements_at_0_K_eV": {"Mg": -5.54}, "in_equilibrium_with": ["O₂ gas at 1000 K and 1 bar", "solid MoO₃ from the Materials Project"]}, "opposite_growth": {"chemical_potentials_from_elements_at_0_K_eV": {"Mg": -3.56}, "in_equilibrium_with": ["solid MgO from the Materials Project", "solid Mg₂Mo₃O₈ from our own calculations"], "adds_to_formation_energy_eV": 1.98}, "unpaired_electrons": {"+4": 0, "+3": 1, "+2": 2, "-2": 0}, "capture_of_a_carrier": {"charge_before": 2, "captures": "electron", "zero_phonon_line_eV": 2.35, "relaxation_energy_eV": 1.43, "mean_phonon_energy_meV": null, "huang_rhys_factor": null, "classical_barrier_to_nonradiative_capture_eV": null, "emission_peak_if_radiative_eV": 0.91, "emission_width_at_300_K_eV": 0.85}}, "structure": {"cell": {"a": 4.691, "b": 5.701, "c": 4.884, "beta": 89.98}, "sites": [["Mg", "2e", 0, 0.177, 0.25], ["Mo", "2f", 0.5, 0.6895, 0.25], ["O", "4g", 0.2438, 0.1217, 0.5975], ["O", "4g", 0.2836, 0.3931, 0.0591]], "relaxed_in": "r²SCAN", "starting_structure": "a calculated one from the Materials Cloud three-dimensional crystals database, as copied in the data set Massive Atomic Diversity"}, "ground_state": {"method": "r²SCAN", "program": "our DFT code", "energy_above_hull_meV_per_atom": 6, "magnetic_order": "none"}, "notes_on_the_results": {"notes": ["Aligned by the mean electrostatic potential, HSE06's valence-band top lies 0.74 eV below r²SCAN's, and its conduction-band bottom 0.29 eV above r²SCAN's, whose gap is 2.91 eV with the supercell's settings. Unless it is said below, a deep level stays put while those edges move, so its depth changes by that edge's shift.", "The level (+2/−2) takes more than one electron at once (negative U), and there the charge +1 lies 0.20 eV higher, 0 lies 0.51 eV higher and −1 lies 0.13 eV higher with its hole self-trapped (and its self-interaction taken out).", "At a charge of −2, its 6 nearest O (at first 2.04 to 2.18 Å away) move about 0.1 Å outwards. At a charge of +2, with two unpaired electrons and 91% of the atoms' spin on two O, one O atom nearby moves 1.8 Å, into the empty site, and then has 1 O at 1.22 Å. At a charge of +3, with one unpaired electron and 90% of the atoms' spin on three O, one O atom nearby moves 2.1 Å, into the empty site, and then has 2 O at 1.36 Å. At a charge of +4, one O atom nearby moves 2.2 Å, into the empty site, and then has 2 O at 1.30 Å.", "At a charge of 0 it or the atoms near it can rearrange, but the best such structure that was found misses being stable by 0.51 eV where it comes nearest: its 6 nearest O (at first 2.04 to 2.18 Å away) move by up to 0.2 Å outwards and 0.1 Å inwards, and two O have formed a bond of 1.46 Å.", "At a charge of +2 the defect can capture an electron from the conduction-band bottom, which frees 2.35 eV. The atoms then rearrange, by 14.4 amu^½ Å in mass-weighted distance, and give 1.43 eV to phonons, so the emission peaks at 0.91 eV. Of that relaxation, 0.47 eV is the correction for the cell's size, mostly for the ions' polarisation beyond it. The motion and its forces are only those within the cell. An atom moves by 1.5 Å or more, so that distance is too long if a like site lies nearer. By the forces that set off that motion, the phonons' mean energy is 85 meV, and so the Huang–Rhys factor is 17. That makes the band 0.82 eV wide at half its height in the cold, and 0.85 eV at 300 K. The two states' parabolas cross 0.15 eV up, which is the classical barrier to capture without light. Any error in HSE06's gap passes into these energies. This capture is at the level (+2/+1), 1.60 eV above the valence-band top and 2.35 eV below the conduction-band bottom. That isn't among the levels above, since the state at a charge of +1 misses being stable by 0.20 eV where it comes nearest. In that state, with one unpaired electron and 86% of the atoms' spin on two O, its 6 nearest O (at first 2.04 to 2.18 Å away) move by up to 0.2 Å outwards and 0.1 Å inwards, and two O have formed a bond of 1.33 Å. One pair of parabolas doesn't describe so long a move, so the phonons' energy, the Huang–Rhys factor and the barrier can't be trusted. The electron is taken from its band's edge, though by this method it first traps itself in this crystal, by 0.29 eV, which would lower the zero-phonon line by as much. In our tests in GaN, this method's emission peaks were 0.15 to 0.9 eV too low.", "At a charge of 0 or above, the vacancy's holes can bond the anions around it in many ways. So further starting structures brought those anions together, or moved one towards the empty site. The most promising new structures, if any, were also relaxed in r²SCAN, and count where it finds them clearly lower. A still lower one isn't ruled out. That near the valence-band top, and at so high a charge, (+4/+3) may not lie in the gap at all, given the error of the correction for the cell's size.", "With the Fermi level at the valence-band top, Mo on Mg's site and a distant vacancy of Mo together cost 2.4 eV less, so there this vacancy may turn into such a pair.", "With the Fermi level at the valence-band top, the formation energy is 5.18 eV at a charge of −1. By these runs that charge is never stable.", "O₂ is taken as no richer than at 1000 K and 1 bar, and all else is at 0 K. With the Fermi level less than 0.03 eV above the valence-band top, or less than 0.72 eV below the conduction-band bottom, its energy is below zero, so it would form until it had pushed the Fermi level back.", "The level (+4/+3) lies inside r²SCAN's own valence band, and would leave the gap if it moved with that edge to HSE06's. By this method, the last hole at a charge of +4 is bound hardly more deeply, if at all, than one that traps itself in the perfect crystal, which gains 0.63 eV with its self-interaction avoided. So it may belong or pass to the host, and that charge may not be stable. Each charge's spin was chosen at a k-point that splits degenerate levels, and in PBEsol unless another came close there, so a higher one may be the true one. Only the nearest neighbours are listed, so longer bonds may be left out. In such a compound of Mo, HSE06's gap may be too wide as well as too narrow, and the levels' depths err with it. The edges' error also passes into the formation energies of charged states, and of those with a shallow or localised carrier.", "The remaining notes are on the crystal's structure and ground state.", "The crystal lies 6 meV per atom above another structure of this formula, a measured one (COD 2300504) in space group C2/m."]}, "run_times": {"this_property": ["Our DFT code, r²SCAN single point (12 atoms, 72 k-points): 7 s on 4 vCPUs (AMD EPYC).", "Our DFT code, HSE06 single point with band energies (12 atoms, 72 k-points, bands at 5 k-points): 58 s on 16 vCPUs (AMD EPYC).", "Our DFT code, r²SCAN single point with band energies (12 atoms, 160 k-points, bands at 4 k-points): 10 s on 4 vCPUs (AMD EPYC).", "Our DFT code, r²SCAN DFPT Γ-point phonons, permittivity and Born charges with their ground state (12 atoms, 108 k-points, further k-points of its own for the field's response): 21 s on 16 vCPUs (Intel Xeon).", "pydefect, finite-size charge corrections, 59 runs: 2 to 4 s each on 4 vCPUs, summing to 2.5 min.", "Its runs, timed or not, include those on the perfect crystal, and any on an element, but not those behind its hull of competing phases."]}}